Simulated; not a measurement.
{"formula": "Pt2AuIn", "space_group": "I4/mmm", "property": "plasma frequency and Fermi velocity", "method": {"name": "r²SCAN", "program": "The DFT code and BoltzTraP2 26.3.1", "known_error": "In our tests on 28 metals, its plasma frequencies missed the measured ones by 13% in the median and were mostly too high, most of all in the magnets Fe and FeSn, at 1.7 and 2.6 times the measured."}, "notes": ["BoltzTraP2 interpolated the bands from 301 irreducible k-points. The sums over the Fermi surface are at 300 K, without spin–orbit coupling. The plasma frequency is Drude's, unscreened. All electrons are taken to have one mean free path λ, which isn't calculated. Correlations that make electrons heavier are left out."], "values": {"plasma_frequency_eV": 6.61, "rms_fermi_velocity_1e5_m_per_s": 10.1, "resistivity_times_mean_free_path_1e-16_ohm_m2": 12.0, "lowest_plasma_frequency_eV": 5.66, "highest_plasma_frequency_eV": 8.19, "resistivity_times_mean_free_path_along_best_axis_1e-16_ohm_m2": 8.04, "resistivity_times_mean_free_path_along_worst_axis_1e-16_ohm_m2": 15.9}, "structure": {"cell": {"a": 4.168, "c": 7.751}, "sites": [["Pt", "4d", 0, 0.5, 0.25], ["Au", "2a", 0, 0, 0], ["In", "2b", 0, 0, 0.5]], "relaxed_in": "r²SCAN", "starting_structure": "a calculated one from the Alexandria database"}, "ground_state": {"method": "r²SCAN", "program": "dft", "energy_above_hull_meV_per_atom": 40, "magnetic_order": "none"}, "notes_on_the_results": {"notes": ["The plasma frequency is 5.66 eV in the ab plane and 8.19 along c, with a root mean square of 6.61. On their own k-mesh, these sums have 0.28 states per eV and atom at the Fermi level.", "The resistivity times λ is 15.9 × 10⁻¹⁶ Ω m² in the ab plane and 8.04 along c, with a harmonic mean of 12.0.", "The remaining notes are on the crystal's structure and ground state.", "Another structure of this formula, one built by analogy with a form of Pt₂CuIn, in space group P4/mmm, lies 28 meV per atom below the crystal."]}, "run_times": {"this_property": ["r²SCAN single point with band energies, 3 runs (4 atoms, 800 k-points): from 10 s (bands at 105 k-points) to 12 s (bands at 320 k-points) on 4 vCPUs (AMD EPYC), summing to 34 s.", "BoltzTraP2, band interpolation and Boltzmann transport, 2 runs (4 atoms, 4 bands): 11 s (105 irreducible k-points) and 12 s (301 irreducible k-points) on 4 vCPUs (Intel Xeon).", "Together these used 3.8 vCPU-minutes."]}}